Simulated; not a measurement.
{"formula": "Sr2B5O9(OH)·H2O", "space_group": "P1", "property": "point defect", "of": {"defect": "Si on B's site", "site": ["B", "1a", 0.353, 0.1617, 0.4163]}, "method": {"name": "r²SCAN supercell at one k-point, searched from several starting structures in PBEsol, corrected for its size, and set against HSE06's band edges", "program": "VASP 6.6.1, with our DFT code for the band edges and the permittivity, and pydefect 0.10.1 for the correction"}, "notes": ["Only the nearest neighbours are listed, so longer bonds may be left out.", "The remaining notes are on the crystal's structure and ground state.", "The gap in r²SCAN is typically 20 to 30% too narrow, by our tests."], "caution": "Some of these results are doubtful; see the notes after them.", "structure": {"cell": {"a": 6.495, "b": 6.512, "c": 11.329, "alpha": 88.33, "beta": 86.12, "gamma": 61.37}, "sites": [["Sr", "1a", 0, 0, 0], ["Sr", "1a", 0.0033, 0.813, 0.4759], ["Sr", "1a", 0.4132, 0.9532, 0.6879], ["Sr", "1a", 0.4126, 0.4544, 0.1946], ["H", "1a", 0.925, 0.6468, 0.7259], ["H", "1a", 0.9633, 0.2597, 0.2273], ["H", "1a", 0.8685, 0.2076, 0.7617], ["H", "1a", 0.8976, 0.7481, 0.2353], ["H", "1a", 0.9232, 0.9395, 0.7349], ["H", "1a", 0.9198, 1.0316, 0.233], ["B", "1a", 0.3119, 0.3432, 0.9563], ["B", "1a", 0.353, 0.1617, 0.4163], ["B", "1a", 0.4028, 0.4138, 0.7477], ["B", "1a", 0.4158, 0.9181, 0.2393], ["B", "1a", 0.4949, 0.6029, 0.9089], ["B", "1a", 0.493, 0.4109, 0.5218], ["B", "1a", 0.5301, 0.9153, 0.0144], ["B", "1a", 0.5754, 0.7247, 0.4329], ["B", "1a", 0.8715, 0.5236, 0.9949], ["B", "1a", 0.9055, 0.3313, 0.4746], ["O", "1a", 0.0163, 0.7919, 0.2487], ["O", "1a", 0.0963, 0.3571, 0.0148], ["O", "1a", 0.1381, 0.1691, 0.4789], ["O", "1a", 0.3097, 0.3139, 0.8276], ["O", "1a", 0.3185, 0.5623, 0.9772], ["O", "1a", 0.3363, 0.1367, 0.2852], ["O", "1a", 0.3727, 0.372, 0.4266], ["O", "1a", 0.3987, 0.3584, 0.6333], ["O", "1a", 0.4004, 0.881, 0.1228], ["O", "1a", 0.4413, 0.8475, 0.9156], ["O", "1a", 0.441, 0.6571, 0.5192], ["O", "1a", 0.497, 0.5499, 0.7811], ["O", "1a", 0.5033, 0.7252, 0.3109], ["O", "1a", 0.5109, 0.1457, 0.0079], ["O", "1a", 0.5511, 0.9525, 0.4603], ["O", "1a", 0.7306, 0.4449, 0.9512], ["O", "1a", 0.7499, 0.2541, 0.5118], ["O", "1a", 0.7867, 0.7529, 0.0234], ["O", "1a", 0.8305, 0.5535, 0.4344], ["O", "1a", 0.8507, 0.2111, 0.2076], ["O", "1a", 0.8512, 0.7934, 0.6846], ["O", "1a", 0.9887, 0.0471, 0.7706]], "relaxed_in": "r²SCAN", "starting_structure": "a measured one from the Crystallography Open Database"}, "values": {"stable_charges": null, "transition_levels": null, "formation_energy_with_fermi_level_at_valence_band_top_eV": null, "formation_energy_with_fermi_level_in_mid_gap_eV": null}, "ground_state": {"method": "r²SCAN", "program": "our DFT code", "energy_above_hull_meV_per_atom": 0, "magnetic_order": "none"}, "notes_on_the_results": {"notes": ["Charges from +1 to −1 were calculated, in a supercell of 126 atoms whose images lie 11.2 Å apart. There, at one mean-value k-point, away from Γ, VASP relaxed twelve defect structures with PBEsol, and then, with r²SCAN, the best at each charge that the defect held. A relaxation stops, often at its first step in the second functional, once it is predicted to gain under 4 meV more in the first or 8 meV in the second, and that gain is counted. One that runs out of steps may have up to 50 meV left. The size correction (after Kumagai and Oba) uses a static permittivity of 6.6 to 8.7 by axis. Of three sites it is on the one that is lowest at a charge of +1, by 0.23 and 0.27 eV in PBEsol. Its other charges were started only there, and on another site its levels may differ. Of the ten sites that B has, only three were calculated.", "The band edges are HSE06's, by our DFT code, 7.0 eV apart. Aligned by the mean electrostatic potential, HSE06's valence-band top lies 0.86 eV below r²SCAN's, and its conduction-band bottom 0.36 eV above r²SCAN's, whose gap is 5.73 eV with the supercell's settings. Unless it is said below, a deep level stays put while those edges move, so its depth changes by that edge's shift.", "The defect's levels aren't settled, since at a charge of −1 a run didn't finish or didn't settle.", "The study goes on without counting those runs of the defect, so none of the numbers below is settled. As the Fermi level rises through the gap, the defect's charge goes from +1 to −1. (+1/−1) lies 4.43 eV above the valence-band top and 2.52 eV below the conduction-band bottom. It takes more than one electron at once (negative U), and there the charge 0 lies 1.26 eV higher. A missing state could only deepen the donor level.", "At a charge of +1, it has 4 O at 1.59 to 1.64 Å, where B had 4 O at 1.44 to 1.52 Å. At a charge of −1, it has 4 O at 1.61 to 1.65 Å, where B had 4 O at 1.44 to 1.52 Å, and one H atom has moved 1.4 Å towards the defect's site.", "Formation energy, not settled: 1.41 eV with the Fermi level in mid-gap (−2.07 eV at the valence-band top and −0.16 eV at the conduction-band bottom), under the conditions of growth that favour the defect most, with chemical potentials, counted from the elements at 0 K, of −5.65 eV for Si and −4.06 eV for B, in equilibrium with H₂ gas at 1000 K and 1 bar, solid SrSiO₃ from the Materials Project and solid SrSi₂B₂O₈ from the Materials Project. Where the energy is below zero, the defect would form until it had moved the Fermi level.", "At a charge of −1 at least one starting structure didn't settle, or rearranged the whole cell, and is left out.", "Another form of this crystal is 4 meV per atom lower, so this one may be unstable to a distortion that this supercell can't hold."], "on_the_method": {"known_error": "Twenty donors' levels were 0.15 eV from measured ones on average, but the seven deeper than 0.1 eV were 0.4 off and the worst 1.4; formation energies were 0.5 eV off for Schottky and Frenkel pairs, nearly all in halides, and a like calculation of neutral oxygen vacancies was 0.8 eV off."}}, "run_times": {"this_property": ["Our DFT code, r²SCAN single point (42 atoms, 24 k-points): 6 s on 16 vCPUs (AMD EPYC).", "Our DFT code, HSE06 single point with band energies (42 atoms, 18 k-points, bands at 2 k-points): 2.1 min on 16 vCPUs (AMD EPYC).", "Our DFT code, r²SCAN single point with band energies (42 atoms, 60 k-points, bands at 4 k-points): 10 s on 16 vCPUs (AMD EPYC).", "Our DFT code, r²SCAN DFPT Γ-point phonons, permittivity and Born charges with their ground state (42 atoms, 24 k-points, further k-points of its own for the field's response): 2.0 min on 16 vCPUs (AMD EPYC).", "pydefect, finite-size charge corrections, 11 runs: 2 to 3 s each on 4 vCPUs (AMD EPYC), summing to 24 s.", "Its runs, timed or not, include those on the perfect crystal, and any on an element, but not those behind its hull of competing phases."]}}